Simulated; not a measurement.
{"material": "amorphous Ta₀.₇Si₀.₃O₁.₄₃N₀.₆₁ on InAlAs₂", "family": "amorphous insulators on silicon, germanium and other cubic channels", "design": {"channel": "InAlAs2", "host": "Ta", "guest": "Si", "share": 0.3, "nitrogen": 0.3}, "what": "one periodic stack of amorphous Ta₀.₇Si₀.₃O₁.₄₃N₀.₆₁ and InAlAs₂(001), with two interfaces", "formula": "Al24In24Ta33As40N31O76Si14", "method": "A stack is periodic, with two abrupt interfaces on InAlAs₂(001), and has no native oxide, interlayer, hydrogen or fixed charge. Both of the channel's faces end in Al and In. The insulator has just enough extra anions to take the electrons of the faces' cut bonds. The channel is an unstrained, ordered cell of eight atoms, and not a random alloy. The insulator was melted and quenched between the faces by the learned potential PET-MAD, with every mass set to 25 u, under restraints that keep the channel whole, its back bonds free of anions, the anions apart and the film unpolarised. Then r²SCAN relaxed it for up to about eight steps at one k-point, with the channel's inner planes held, and lined up the two sides by the potentials at their atoms. The insulator's edges are medians over 6 cells of the glass alone, which PET-MAD quenched and r²SCAN relaxed. They are from PBE0 with 1/ε∞ of exact exchange, in one snapshot of PET-MAD's zero-point and 300 K vibrations. The channel's edges are HSE06's at r²SCAN's lattice, with the valence edge raised as spin–orbit coupling raises r²SCAN's. The code is our DFT code, but for the channel's lattice and spin–orbit shift and the glass's ε∞, which are VASP's.", "check_against_measurements": {"summary": "This method failed its check, against internal photoemission from one group on 12 channels and photoemission from seven groups on silicon. Between channels, a change in the insulator's conduction edge over the channel's valence edge was 0.68 eV off (root mean square), where 0.5 was allowed and predicting no change gives 0.70. A change of insulator was 0.69 eV off for electrons, against 0.64, and 0.87 for holes, against 0.92. Without silica, both were about twice as far off as predicting no change. Against internal photoemission, the conduction edges of insulators other than silica lay 0.5 eV too low on silicon, on average, and 0.5 eV too high on germanium. Barriers for holes were 0.7 eV too high on average, and Al₂O₃'s and HfO₂'s on silicon 0.9 to 2.3 eV too high. Nine of the alloy channels weren't compared, SiGe among them. The channel's gap, which the barrier for electrons subtracts, is unchecked, as are the density, the permittivity and the bonds.", "properties": {}}, "caveats": ["The potential feels no long-range field, and it sets where the ions near the interface end up, and so the interface's dipole. Melting eight pairs again in r²SCAN moved their mean barriers by up to 0.7 eV, and the standard errors leave that out.", "A stack has a gap if r²SCAN gives it over 0.3 eV at its one k-point. The others are averaged in, and the mean is unsound if they are the majority.", "By our own rule, a cell is partly crystallised if its cations' strongest Bragg peak is over half a perfect crystal's. Glassy ones have 0.15 to 0.4 of it, and some lie between.", "The hybrid's gaps of these glasses can miss those of real films by about 2 eV either way. Silica's is 9.9 eV against a measured 8.9 (Afanas'ev and Stesmans, 2000)."], "this_stack": {"electron_barrier_ev": 0.388, "hole_barrier_ev": 2.585, "r2scan_gap_at_one_k_point_ev": 1.15}, "mean_of_all_stacks": {"electron_barrier_ev": 0.884, "hole_barrier_ev": 2.088, "percent_with_a_gap": 100.0}, "partly_crystallised": false, "strongest_bragg_peak_of_the_cations": 0.22, "mean_atom_of_the_channel_faces": {"bonds_to_insulator_anions": 2.062, "bonds_to_insulator_cations": 0.125, "bonds_along_the_face": 0.0, "share_with_under_four_bonds": 0.0}, "largest_force_left_ev_angstrom": 0.174, "quench_ps": 13.8, "structure_from_learned_potential": {"lattice_angstrom": [[11.771, 0.0, 0.0], [0.0, 11.771, 0.0], [0.0, 0.0, 31.907]], "sites_fractional": [["Al", 0.0054, 0.011, 0.4559], ["In", 0.2321, 0.2218, 0.457], ["Al", 0.0335, 0.523, 0.4592], ["In", 0.2532, 0.7935, 0.4576], ["Al", 0.4785, 0.0265, 0.4604], ["In", 0.7001, 0.2286, 0.4664], ["Al", 0.4883, 0.4774, 0.4644], ["In", 0.7857, 0.8022, 0.4721], ["As", 0.1179, 0.3755, 0.4149], ["As", 0.3838, 0.1359, 0.4059], ["As", 0.1071, 0.8814, 0.4068], ["As", 0.3838, 0.6323, 0.4212], ["As", 0.6187, 0.3833, 0.4143], ["As", 0.8721, 0.1378, 0.4194], ["As", 0.6139, 0.883, 0.4239], ["As", 0.8902, 0.6429, 0.4212], ["Al", 0.9954, 0.2511, 0.3704], ["In", 0.2516, 0.0028, 0.3659], ["Al", 0.9978, 0.748, 0.3673], ["In", 0.2557, 0.5053, 0.3704], ["Al", 0.507, 0.2593, 0.3671], ["In", 0.7482, 0.001, 0.3716], ["Al", 0.5045, 0.7514, 0.3728], ["In", 0.7592, 0.5098, 0.3716], ["As", 0.1142, 0.125, 0.3228], ["As", 0.3858, 0.375, 0.3228], ["As", 0.1142, 0.625, 0.3228], ["As", 0.3858, 0.875, 0.3228], ["As", 0.6142, 0.125, 0.3228], ["As", 0.8858, 0.375, 0.3228], ["As", 0.6142, 0.625, 0.3228], ["As", 0.8858, 0.875, 0.3228], ["Al", 0.0, 0.0, 0.2767], ["In", 0.25, 0.25, 0.2767], ["Al", 0.0, 0.5, 0.2767], ["In", 0.25, 0.75, 0.2767], ["Al", 0.5, 0.0, 0.2767], ["In", 0.75, 0.25, 0.2767], ["Al", 0.5, 0.5, 0.2767], ["In", 0.75, 0.75, 0.2767], ["As", 0.1142, 0.375, 0.2306], ["As", 0.3858, 0.125, 0.2306], ["As", 0.1142, 0.875, 0.2306], ["As", 0.3858, 0.625, 0.2306], ["As", 0.6142, 0.375, 0.2306], ["As", 0.8858, 0.125, 0.2306], ["As", 0.6142, 0.875, 0.2306], ["As", 0.8858, 0.625, 0.2306], ["Al", 0.0, 0.25, 0.1845], ["In", 0.25, 0.0, 0.1845], ["Al", 0.0, 0.75, 0.1845], ["In", 0.25, 0.5, 0.1845], ["Al", 0.5, 0.25, 0.1845], ["In", 0.75, 0.0, 0.1845], ["Al", 0.5, 0.75, 0.1845], ["In", 0.75, 0.5, 0.1845], ["As", 0.1142, 0.125, 0.1383], ["As", 0.3858, 0.375, 0.1383], ["As", 0.1142, 0.625, 0.1383], ["As", 0.3858, 0.875, 0.1383], ["As", 0.6142, 0.125, 0.1383], ["As", 0.8858, 0.375, 0.1383], ["As", 0.6142, 0.625, 0.1383], ["As", 0.8858, 0.875, 0.1383], ["Al", 0.999, 0.9968, 0.0918], ["In", 0.2522, 0.2479, 0.093], ["Al", 0.0005, 0.503, 0.0931], ["In", 0.2394, 0.7595, 0.0881], ["Al", 0.4933, 0.006, 0.0929], ["In", 0.7449, 0.2577, 0.0898], ["Al", 0.498, 0.5049, 0.0931], ["In", 0.7401, 0.7647, 0.0934], ["As", 0.1151, 0.3754, 0.0494], ["As", 0.3885, 0.1327, 0.0426], ["As", 0.1003, 0.8858, 0.0375], ["As", 0.3925, 0.6348, 0.0484], ["As", 0.606, 0.3889, 0.0416], ["As", 0.8826, 0.1189, 0.0475], ["As", 0.6018, 0.883, 0.0487], ["As", 0.8865, 0.6428, 0.0511], ["Al", 0.0047, 0.2405, 0.005], ["In", 0.2222, 0.0435, 0.9958], ["Al", 0.9647, 0.7595, 0.9926], ["In", 0.2981, 0.4678, 0.0096], ["Al", 0.536, 0.2282, 0.9936], ["In", 0.7194, 0.0226, 0.0022], ["Al", 0.4964, 0.747, 0.9934], ["In", 0.7358, 0.5462, 0.0052], ["O", 0.1396, 0.5939, 0.4888], ["Ta", 0.0194, 0.8829, 0.5402], ["Ta", 0.8677, 0.4284, 0.6996], ["O", 0.2122, 0.2178, 0.8855], ["O", 0.8264, 0.5285, 0.5719], ["N", 0.552, 0.1428, 0.4879], ["O", 0.5046, 0.3907, 0.6247], ["N", 0.7898, 0.279, 0.7022], ["Ta", 0.4667, 0.1204, 0.6855], ["O", 0.2847, 0.4083, 0.7496], ["O", 0.3571, 0.9527, 0.4816], ["O", 0.7525, 0.8904, 0.6987], ["N", 0.894, 0.8925, 0.7695], ["O", 0.5443, 0.567, 0.5032], ["O", 0.3106, 0.5583, 0.9035], ["N", 0.5293, 0.5236, 0.8866], ["O", 0.2529, 0.6528, 0.7686], ["O", 0.5901, 0.2861, 0.7581], ["N", 0.1407, 0.9754, 0.7268], ["O", 0.8636, 0.51, 0.9576], ["O", 0.6829, 0.6842, 0.7097], ["O", 0.4332, 0.3556, 0.4862], ["Ta", 0.7172, 0.1974, 0.7502], ["N", 0.8977, 0.6039, 0.7003], ["O", 0.028, 0.1369, 0.8076], ["N", 0.1196, 0.182, 0.9719], ["O", 0.7513, 0.0201, 0.6302], ["N", 0.1133, 0.6149, 0.6523], ["N", 0.8546, 0.7728, 0.948], ["Si", 0.7734, 0.6318, 0.676], ["Ta", 0.8339, 0.8868, 0.6442], ["Si", 0.1242, 0.9753, 0.8963], ["O", 0.7015, 0.3921, 0.9147], ["O", 0.8902, 0.2461, 0.8817], ["O", 0.4142, 0.6688, 0.8264], ["O", 0.763, 0.3269, 0.519], ["Ta", 0.4459, 0.3716, 0.741], ["Ta", 0.0601, 0.2208, 0.9192], ["Ta", 0.8284, 0.6924, 0.5734], ["N", 0.8956, 0.4971, 0.8638], ["O", 0.7327, 0.619, 0.9059], ["Si", 0.1122, 0.223, 0.7794], ["O", 0.7005, 0.0366, 0.7638], ["O", 0.0117, 0.5588, 0.7974], ["O", 0.9032, 0.7477, 0.8501], ["O", 0.4601, 0.0873, 0.7479], ["O", 0.3103, 0.9485, 0.5701], ["O", 0.5445, 0.6147, 0.5953], ["N", 0.334, 0.9001, 0.7872], ["O", 0.8635, 0.0772, 0.7202], ["N", 0.0202, 0.0768, 0.8928], ["O", 0.9802, 0.4023, 0.6584], ["Ta", 0.8538, 0.5342, 0.8066], ["Ta", 0.1204, 0.6228, 0.5472], ["O", 0.4909, 0.1624, 0.6282], ["O", 0.0601, 0.8536, 0.8922], ["Ta", 0.179, 0.615, 0.931], ["O", 0.4063, 0.2594, 0.6987], ["O", 0.2412, 0.7364, 0.9587], ["O", 0.0671, 0.735, 0.7238], ["O", 0.9551, 0.2606, 0.5643], ["O", 0.9635, 0.9231, 0.6721], ["N", 0.1786, 0.8353, 0.5179], ["O", 0.0928, 0.3485, 0.8026], ["N", 0.109, 0.7971, 0.8117], ["N", 0.6598, 0.9477, 0.9429], ["N", 0.6864, 0.2009, 0.9779], ["Ta", 0.0507, 0.8574, 0.7587], ["Si", 0.5457, 0.2737, 0.6043], ["O", 0.6858, 0.2584, 0.6138], ["Ta", 0.0161, 0.0985, 0.695], ["O", 0.4635, 0.9266, 0.8994], ["N", 0.2495, 0.1626, 0.7892], ["O", 0.9536, 0.4472, 0.4958], ["O", 0.5178, 0.2729, 0.5559], ["N", 0.9341, 0.1591, 0.6439], ["N", 0.7883, 0.7198, 0.634], ["O", 0.2084, 0.0002, 0.8553], ["O", 0.2815, 0.7866, 0.8742], ["Ta", 0.8843, 0.395, 0.5429], ["N", 0.0694, 0.214, 0.7291], ["Ta", 0.4031, 0.5202, 0.6183], ["Si", 0.4346, 0.554, 0.9258], ["Si", 0.2088, 0.962, 0.6757], ["O", 0.687, 0.1461, 0.8926], ["O", 0.6907, 0.8103, 0.8692], ["Si", 0.7955, 0.9624, 0.7383], ["O", 0.6427, 0.7054, 0.9802], ["O", 0.0804, 0.5068, 0.724], ["O", 0.1358, 0.0606, 0.6508], ["Ta", 0.9007, 0.1283, 0.8421], ["Ta", 0.0462, 0.1599, 0.5979], ["O", 0.4149, 0.87, 0.9812], ["N", 0.9785, 0.7041, 0.547], ["Ta", 0.2444, 0.0359, 0.5194], ["O", 0.3415, 0.5262, 0.568], ["Ta", 0.0623, 0.4662, 0.8521], ["N", 0.2132, 0.7238, 0.5855], ["O", 0.1449, 0.2762, 0.6128], ["O", 0.6634, 0.8286, 0.7805], ["O", 0.2085, 0.5135, 0.8311], ["Ta", 0.7649, 0.2514, 0.9299], ["O", 0.8937, 0.8671, 0.5861], ["O", 0.4882, 0.484, 0.7102], ["N", 0.3276, 0.174, 0.5173], ["O", 0.1716, 0.4958, 0.9665], ["O", 0.3476, 0.6563, 0.6477], ["O", 0.0792, 0.3814, 0.9002], ["Ta", 0.5519, 0.058, 0.9108], ["Si", 0.0419, 0.7576, 0.8567], ["O", 0.4557, 0.687, 0.9415], ["N", 0.9282, 0.9132, 0.4931], ["Ta", 0.9036, 0.6132, 0.9182], ["Si", 0.2208, 0.7069, 0.6387], ["Ta", 0.5487, 0.6776, 0.5434], ["O", 0.2744, 0.4418, 0.6434], ["N", 0.083, 0.0307, 0.5622], ["Si", 0.0387, 0.62, 0.6971], ["N", 0.0659, 0.6267, 0.8819], ["O", 0.4503, 0.4211, 0.802], ["Si", 0.6728, 0.7033, 0.7588], ["Si", 0.6708, 0.505, 0.8875], ["O", 0.9176, 0.2638, 0.9582], ["O", 0.2066, 0.8343, 0.6589], ["N", 0.1332, 0.0754, 0.4771], ["N", 0.3393, 0.0122, 0.6886], ["O", 0.791, 0.6758, 0.787], ["Ta", 0.3126, 0.0292, 0.7535], ["Ta", 0.7652, 0.1723, 0.653], ["N", 0.7065, 0.7379, 0.5358], ["N", 0.0766, 0.485, 0.5738], ["Ta", 0.286, 0.7672, 0.8147], ["O", 0.7424, 0.4944, 0.6698], ["O", 0.8071, 0.2068, 0.8006], ["O", 0.4802, 0.1464, 0.9505], ["Ta", 0.12, 0.4397, 0.6283], ["O", 0.8422, 0.4313, 0.7623], ["Si", 0.2868, 0.8199, 0.5558], ["Ta", 0.7024, 0.7922, 0.9318], ["Ta", 0.7843, 0.84, 0.8233], ["O", 0.5828, 0.615, 0.7763], ["O", 0.8233, 0.9863, 0.8438], ["Ta", 0.5133, 0.5484, 0.8242], ["Ta", 0.3391, 0.8508, 0.9294], ["Si", 0.4591, 0.2364, 0.5116], ["O", 0.0277, 0.662, 0.9586], ["O", 0.6358, 0.1267, 0.6926], ["O", 0.6875, 0.5038, 0.8358], ["N", 0.2253, 0.9674, 0.9351], ["O", 0.4461, 0.1241, 0.8641], ["O", 0.4335, 0.4622, 0.9639], ["Ta", 0.1832, 0.5119, 0.7713], ["O", 0.4118, 0.7646, 0.5401], ["Ta", 0.2933, 0.1324, 0.8485]]}, "structure_after_r2scan": {"lattice_angstrom": [[11.771, 0.0, 0.0], [0.0, 11.771, 0.0], [0.0, 0.0, 31.907]], "sites_fractional": [["Al", 0.0076, 0.9989, 0.4561], ["In", 0.2318, 0.2119, 0.4564], ["Al", 0.0303, 0.5117, 0.4579], ["In", 0.2552, 0.7831, 0.4569], ["Al", 0.4786, 0.016, 0.4597], ["In", 0.6979, 0.2145, 0.4636], ["Al", 0.4944, 0.4679, 0.4648], ["In", 0.7792, 0.7838, 0.4755], ["As", 0.1193, 0.3673, 0.4144], ["As", 0.3836, 0.1287, 0.4056], ["As", 0.1088, 0.8729, 0.4071], ["As", 0.3872, 0.6253, 0.4218], ["As", 0.6193, 0.3752, 0.4135], ["As", 0.875, 0.1303, 0.4198], ["As", 0.6152, 0.8744, 0.4243], ["As", 0.8884, 0.6361, 0.4215], ["Al", 0.9939, 0.2478, 0.37], ["In", 0.2484, 0.9988, 0.3657], ["Al", 0.9948, 0.7442, 0.3676], ["In", 0.2551, 0.5035, 0.3708], ["Al", 0.5038, 0.2558, 0.367], ["In", 0.7469, 0.997, 0.372], ["Al", 0.5034, 0.7481, 0.3729], ["In", 0.7569, 0.5065, 0.3716], ["As", 0.1142, 0.125, 0.3228], ["As", 0.3858, 0.375, 0.3228], ["As", 0.1142, 0.625, 0.3228], ["As", 0.3858, 0.875, 0.3228], ["As", 0.6142, 0.125, 0.3228], ["As", 0.8858, 0.375, 0.3228], ["As", 0.6142, 0.625, 0.3228], ["As", 0.8858, 0.875, 0.3228], ["Al", 0.0, 0.0, 0.2767], ["In", 0.25, 0.25, 0.2767], ["Al", 0.0, 0.5, 0.2767], ["In", 0.25, 0.75, 0.2767], ["Al", 0.5, 0.0, 0.2767], ["In", 0.75, 0.25, 0.2767], ["Al", 0.5, 0.5, 0.2767], ["In", 0.75, 0.75, 0.2767], ["As", 0.1142, 0.375, 0.2306], ["As", 0.3858, 0.125, 0.2306], ["As", 0.1142, 0.875, 0.2306], ["As", 0.3858, 0.625, 0.2306], ["As", 0.6142, 0.375, 0.2306], ["As", 0.8858, 0.125, 0.2306], ["As", 0.6142, 0.875, 0.2306], ["As", 0.8858, 0.625, 0.2306], ["Al", 0.0, 0.25, 0.1845], ["In", 0.25, 0.0, 0.1845], ["Al", 0.0, 0.75, 0.1845], ["In", 0.25, 0.5, 0.1845], ["Al", 0.5, 0.25, 0.1845], ["In", 0.75, 0.0, 0.1845], ["Al", 0.5, 0.75, 0.1845], ["In", 0.75, 0.5, 0.1845], ["As", 0.1142, 0.125, 0.1383], ["As", 0.3858, 0.375, 0.1383], ["As", 0.1142, 0.625, 0.1383], ["As", 0.3858, 0.875, 0.1383], ["As", 0.6142, 0.125, 0.1383], ["As", 0.8858, 0.375, 0.1383], ["As", 0.6142, 0.625, 0.1383], ["As", 0.8858, 0.875, 0.1383], ["Al", 0.0022, 0.993, 0.0916], ["In", 0.2535, 0.2453, 0.0928], ["Al", 0.0045, 0.4984, 0.0926], ["In", 0.2448, 0.7538, 0.0885], ["Al", 0.4965, 0.0023, 0.0921], ["In", 0.748, 0.2532, 0.0906], ["Al", 0.5024, 0.4995, 0.0927], ["In", 0.7443, 0.7595, 0.0936], ["As", 0.1168, 0.3703, 0.0473], ["As", 0.3884, 0.1264, 0.0412], ["As", 0.1015, 0.8744, 0.0371], ["As", 0.397, 0.6285, 0.0474], ["As", 0.6075, 0.3756, 0.0406], ["As", 0.8841, 0.114, 0.0473], ["As", 0.6034, 0.874, 0.0479], ["As", 0.8895, 0.6364, 0.0501], ["Al", 0.0092, 0.2301, 0.0042], ["In", 0.2257, 0.0278, 0.995], ["Al", 0.9699, 0.7446, 0.9908], ["In", 0.3058, 0.4574, 0.0089], ["Al", 0.5386, 0.2109, 0.9921], ["In", 0.7257, 0.0106, 0.0019], ["Al", 0.5047, 0.7334, 0.9921], ["In", 0.7404, 0.5309, 0.0064], ["O", 0.1372, 0.585, 0.4861], ["Ta", 0.018, 0.8711, 0.5407], ["Ta", 0.8886, 0.4108, 0.6977], ["O", 0.217, 0.1977, 0.8846], ["O", 0.8296, 0.5072, 0.571], ["N", 0.5508, 0.1324, 0.4868], ["O", 0.529, 0.3732, 0.626], ["N", 0.8035, 0.2628, 0.6999], ["Ta", 0.4756, 0.1041, 0.6848], ["O", 0.2956, 0.394, 0.7453], ["O", 0.3578, 0.9421, 0.4811], ["O", 0.7595, 0.8704, 0.6983], ["N", 0.9029, 0.877, 0.7674], ["O", 0.5563, 0.5562, 0.5023], ["O", 0.3189, 0.5478, 0.901], ["N", 0.5364, 0.5096, 0.8842], ["O", 0.2576, 0.6338, 0.7662], ["O", 0.6, 0.2808, 0.7512], ["N", 0.1522, 0.9572, 0.725], ["O", 0.8707, 0.4904, 0.9572], ["O", 0.6918, 0.6615, 0.7076], ["O", 0.4364, 0.3468, 0.4867], ["Ta", 0.7268, 0.185, 0.7471], ["N", 0.9093, 0.5859, 0.6987], ["O", 0.0319, 0.1137, 0.806], ["N", 0.1225, 0.1671, 0.9714], ["O", 0.7552, 0.0003, 0.6306], ["N", 0.1318, 0.5942, 0.6533], ["N", 0.8617, 0.754, 0.9459], ["Si", 0.785, 0.6118, 0.6743], ["Ta", 0.8432, 0.8691, 0.6444], ["Si", 0.1303, 0.9567, 0.8948], ["O", 0.7068, 0.3758, 0.912], ["O", 0.8967, 0.2279, 0.8802], ["O", 0.4191, 0.6483, 0.8225], ["O", 0.7622, 0.3078, 0.5172], ["Ta", 0.4559, 0.3657, 0.7345], ["Ta", 0.0641, 0.2021, 0.9185], ["Ta", 0.8288, 0.6705, 0.5731], ["N", 0.9029, 0.478, 0.8622], ["O", 0.7411, 0.6017, 0.9047], ["Si", 0.1171, 0.2008, 0.7789], ["O", 0.7078, 0.0226, 0.7619], ["O", 0.0197, 0.5388, 0.7966], ["O", 0.9104, 0.7285, 0.8474], ["O", 0.467, 0.0709, 0.7466], ["O", 0.3111, 0.934, 0.5693], ["O", 0.5786, 0.6141, 0.6078], ["N", 0.3422, 0.8819, 0.7852], ["O", 0.8664, 0.0614, 0.7166], ["N", 0.026, 0.0579, 0.892], ["O", 0.9973, 0.388, 0.6554], ["Ta", 0.8604, 0.5157, 0.8046], ["Ta", 0.1234, 0.6207, 0.544], ["O", 0.4996, 0.1473, 0.6279], ["O", 0.0683, 0.8336, 0.8902], ["Ta", 0.1866, 0.5995, 0.9296], ["O", 0.4135, 0.2449, 0.6977], ["O", 0.2502, 0.7213, 0.9566], ["O", 0.0764, 0.7171, 0.7231], ["O", 0.9635, 0.2471, 0.5631], ["O", 0.9732, 0.9033, 0.6737], ["N", 0.1808, 0.8115, 0.5188], ["O", 0.0981, 0.3263, 0.8014], ["N", 0.1163, 0.7758, 0.8098], ["N", 0.669, 0.9319, 0.9415], ["N", 0.6888, 0.1862, 0.9752], ["Ta", 0.0594, 0.8408, 0.7572], ["Si", 0.5582, 0.2556, 0.6034], ["O", 0.6983, 0.2347, 0.6104], ["Ta", 0.024, 0.0778, 0.6934], ["O", 0.4739, 0.9085, 0.8976], ["N", 0.2536, 0.1416, 0.7883], ["O", 0.9532, 0.4329, 0.4948], ["O", 0.5208, 0.2596, 0.5559], ["N", 0.9433, 0.1398, 0.6421], ["N", 0.8016, 0.7044, 0.634], ["O", 0.2128, 0.981, 0.8533], ["O", 0.2926, 0.7713, 0.8717], ["Ta", 0.8828, 0.3752, 0.5407], ["N", 0.076, 0.192, 0.7282], ["Ta", 0.4483, 0.5168, 0.6275], ["Si", 0.4423, 0.5411, 0.9239], ["Si", 0.2185, 0.9447, 0.6739], ["O", 0.6944, 0.1295, 0.8903], ["O", 0.697, 0.7905, 0.8672], ["Si", 0.8019, 0.9467, 0.7369], ["O", 0.6507, 0.6921, 0.9796], ["O", 0.0825, 0.484, 0.7237], ["O", 0.1442, 0.0426, 0.6491], ["Ta", 0.9044, 0.1101, 0.8408], ["Ta", 0.0559, 0.1474, 0.5965], ["O", 0.4234, 0.8561, 0.9792], ["N", 0.9789, 0.6925, 0.5467], ["Ta", 0.2479, 0.0264, 0.5195], ["O", 0.4193, 0.5345, 0.5694], ["Ta", 0.0679, 0.4452, 0.8508], ["N", 0.2294, 0.7012, 0.5853], ["O", 0.1587, 0.2609, 0.6109], ["O", 0.6711, 0.81, 0.7781], ["O", 0.2164, 0.4902, 0.8288], ["Ta", 0.7701, 0.2366, 0.9282], ["O", 0.8993, 0.8583, 0.5862], ["O", 0.4854, 0.4759, 0.698], ["N", 0.3278, 0.1653, 0.5171], ["O", 0.1825, 0.4777, 0.9637], ["O", 0.3644, 0.6461, 0.651], ["O", 0.0849, 0.3627, 0.8991], ["Ta", 0.56, 0.0417, 0.9094], ["Si", 0.0486, 0.7368, 0.855], ["O", 0.4666, 0.6738, 0.9395], ["N", 0.9308, 0.8996, 0.4931], ["Ta", 0.9107, 0.5929, 0.9182], ["Si", 0.2365, 0.6877, 0.6386], ["Ta", 0.5363, 0.6435, 0.55], ["O", 0.2997, 0.4388, 0.6307], ["N", 0.0892, 0.0185, 0.5607], ["Si", 0.0505, 0.6008, 0.6964], ["N", 0.0741, 0.607, 0.8801], ["O", 0.4606, 0.4058, 0.7963], ["Si", 0.682, 0.6846, 0.7564], ["Si", 0.6775, 0.4897, 0.8855], ["O", 0.9223, 0.2463, 0.9566], ["O", 0.2168, 0.8172, 0.6571], ["N", 0.1356, 0.0639, 0.4774], ["N", 0.3483, 0.9971, 0.6868], ["O", 0.8002, 0.6583, 0.7842], ["Ta", 0.3198, 0.012, 0.7522], ["Ta", 0.7759, 0.1522, 0.6514], ["N", 0.707, 0.7152, 0.538], ["N", 0.0988, 0.4776, 0.5711], ["Ta", 0.2926, 0.7505, 0.8131], ["O", 0.7594, 0.4743, 0.6676], ["O", 0.8137, 0.189, 0.799], ["O", 0.4844, 0.1254, 0.9494], ["Ta", 0.1417, 0.4266, 0.624], ["O", 0.8514, 0.4115, 0.7614], ["Si", 0.293, 0.8041, 0.5557], ["Ta", 0.7091, 0.7761, 0.9307], ["Ta", 0.79, 0.8209, 0.8217], ["O", 0.591, 0.596, 0.7735], ["O", 0.829, 0.9671, 0.8418], ["Ta", 0.5207, 0.5308, 0.8216], ["Ta", 0.3483, 0.8363, 0.928], ["Si", 0.4608, 0.2265, 0.5112], ["O", 0.0352, 0.6454, 0.9576], ["O", 0.6452, 0.1134, 0.6916], ["O", 0.6956, 0.4894, 0.8338], ["N", 0.2327, 0.9523, 0.9331], ["O", 0.4525, 0.1044, 0.8626], ["O", 0.4404, 0.4506, 0.962], ["Ta", 0.191, 0.4929, 0.7699], ["O", 0.4208, 0.7534, 0.5409], ["Ta", 0.2987, 0.1129, 0.848]]}, "definitions": "The barrier for holes is the channel's valence edge less the insulator's, and that for electrons is the insulator's conduction edge less the channel's. By our own rule, the glass's valence edge passes over one filled level for every 20 anions, which in oxides usually puts it 0.2 to 0.7 eV under the highest, and with nitrogen can put it further. Its conduction edge passes over up to as many empty levels that are spread over fewer than ten atoms.", "run_times": ["r²SCAN and HSE06 on the channel's crystal in our DFT code (8 atoms): 322 s on 16 vCPUs (Intel Xeon).", "melt, quench and vibrations of the glass with PET-MAD, 6 runs (104 atoms): 2,142 to 2,829 s each on 4 vCPUs (AMD EPYC).", "r²SCAN relaxation of the glass in our DFT code, 6 runs (104 atoms): 184 to 1,040 s each on 16 vCPUs (AMD EPYC, Intel Xeon).", "levels of the glass in our DFT code, once with HSE06 and twice with dielectric-dependent PBE0, 6 runs (104 atoms): 223 to 390 s each on 16 vCPUs (AMD EPYC, Intel Xeon).", "melt and quench of the insulator on the channel with PET-MAD, 10 runs (242 atoms): 664 to 1,554 s each on 16 vCPUs (AMD EPYC, Intel Xeon).", "r²SCAN relaxation of the stack in our DFT code, 10 runs (242 atoms): 220 to 844 s each on 16 vCPUs (AMD EPYC, Intel Xeon)."]}